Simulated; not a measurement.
{"formula": "AgBr", "space_group": "Fm-3m", "property": "the electronic and static permittivities, Born charges and optical vibrations at Γ", "method": {"name": "the dielectric response, starting from the crystal as relaxed in r²SCAN+D3", "program": "our DFT code", "run_in": "r²SCAN+D3", "as_run": ["Our DFT code calculated the response to a field and the vibrations at Γ by perturbation theory in r²SCAN+D3, for the relaxed crystal. The k-mesh may be coarse for the vibrations. It wasn't refined further, since a small error in their forces would change the static permittivity by under 4%."], "by_quantity": ["birefringence: r²SCAN+D3, of the electrons alone, at long wavelengths; in size", "refractive index: r²SCAN+D3, of the electrons alone, at long wavelengths"], "in_general": "Perturbation theory gives the electronic permittivity and, except in most magnets, the Born charges. Where it can't take the ground state's functional, another stands in. Harmonic vibrations give the ions' part. Against measurements, r²SCAN's electronic permittivity was typically 5% off (HSE06's 2%), at worst 31% high or 66% low, and the top frequency 3%. Across 120 crystals, r²SCAN's static permittivity was typically 4% off below 20, and 21% above. Our DFT code gives the electrons' response and force constants. A repeat uses VASP. Our own scripts take slopes where runs give only forces or Berry phases, impose symmetry and sum rules, find the modes, and apply Gonze and Lee's formulas."}, "caution": "Some of these results are doubtful; see the notes after them.", "values": {"electronic_permittivity": 5.31, "static_permittivity": 11.3, "refractive_index": 2.304, "birefringence": 0, "lowest_optical_vibration_at_Γ_in_cm⁻¹": 90, "highest_vibration_at_Γ_without_the_longitudinal_shift_in_cm⁻¹": 90, "highest_vibration_at_Γ_with_the_longitudinal_shift_in_cm⁻¹": 132}, "structure": {"cell": {"a": 5.74}, "sites": [["Ag", "4a", 0, 0, 0], ["Br", "4b", 0.5, 0.5, 0.5]], "relaxed_in": "r²SCAN+D3", "starting_structure": "a measured one from the Crystallography Open Database"}, "notes_on_the_results": {"notes": ["Our DFT code calculated the response to a field and the vibrations at Γ by perturbation theory in r²SCAN+D3, for the relaxed crystal. The k-mesh may be coarse for the vibrations. It wasn't refined further, since a small error in their forces would change the static permittivity by under 4%.", "Electronic permittivity ε∞, with the ions held: 5.31. Well below the gap and above the vibrations, the mean gives a refractive index of 2.304.", "Born charges in e, as means over directions: Ag +1.47, Br −1.47.", "Static permittivity, with the ions free and the cell held: 11.3. The ions' part comes from the vibration at 90 cm⁻¹, whose kinetic energy is 57% Br and 43% Ag.", "Optical vibrations at Γ, without the longitudinal shift, in cm⁻¹: 90* (×3). Those marked * are infrared-active. With the field that a long polar wave brings, the highest frequency in any direction is 132 cm⁻¹."]}, "run_times": {"this_calculation": ["Our DFT code, r²SCAN+D3 DFPT Γ-point phonons, permittivity and Born charges with their ground state (2 atoms, 6×6×6 k-mesh, 6×6×6 k-mesh for the field's response in a reduced basis): 22 s on 4 vCPUs (Intel Xeon)."]}}